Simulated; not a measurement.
{"material": "amorphous As₃₀Se₃₉S₃₁", "family": "infrared chalcogenide glasses", "design": {"base": "S", "second": "Se", "second_percent": 39, "third": "As", "third_percent": 30, "fourth": null, "fourth_percent": 0}, "nominal_atomic_percent": {"As": 30.0, "S": 31.0, "Se": 39.0}, "method": "One cell of this glass, which learned potentials quenched from the melt and DFT then relaxed. One cell's values scatter about the glass's. The melts were cooled under a load, which was chosen to bring six trial glasses near their measured densities. So fast a quench leaves more disorder than a real glass has, and the composition may really crystallise or unmix. VASP then calculated the cells in r²SCAN+rVV10 at one k-point, without spin. A cell counts as relaxed if no force is over 0.15 eV/Å. A learned potential proposes how the ions follow a strain or a field, and directions in which it slides are pinned. That can leave one cell's modulus a fifth too high. The moduli are Voigt's averages, an upper bound. Neighbours are counted within 0.4 Å of the sum of their covalent radii but not across four-membered rings, and their means are over the atoms. The mean bond length averages each kind of bond's median. The formation energy is from the elements' crystals and molecules, whose runs had their own cutoff and k-meshes, with no correction. The electrons' responses are plain r²SCAN's. The spectrum is of independent electrons on a finer mesh, with the empty bands raised by HSE06's shift. Tauc's line is fitted where α is 100,000 to 400,000 per cm. The index is at 1550 nm, from that spectrum alone. The index leaves out the defects' absorption, below the Tauc gap or under 0.25 eV in r²SCAN. A nearly gapless cell's index can be a fifth from the others'.", "check_against_measurements": {"summary": "Against measurements on chalcogenide films and glasses, this method's mean error, and its root-mean-square error in a change, were: density 3% low and 4% (32 cases, and 1 with no value); Young's modulus 14% low and 20% (32 cases); index 7% high and 11% (18 cases); dielectric constant κ 4% high and 24% (8 cases, and 2 with no value); Tauc gap 22% low and 29% (27 cases). Over amorphous materials of all sorts, they were 1% high and 2% for 50 bond lengths, and 1% high and 13% for 53 coordination numbers. Between like materials the Tauc gap did no better than predicting no change. There were too few cases to judge dielectric constant κ. No formation energy or thermal conductivity was compared.", "properties": {"density": {"bar": "met", "least_change_taken_as_resolved": "10%"}, "Young's modulus": {"bar": "missed, with an error in a change of 20%, against a bar of 13% and 44% for predicting no change", "least_change_taken_as_resolved": "22%"}, "refractive index": {"bar": "missed, with an error in a change of 11%, against a bar of 3.5% and 22% for predicting no change", "least_change_taken_as_resolved": "13%"}, "mean bond length": {"bar": "missed, with an error in a change of 2.7% among films, against a bar of 2% and 22% for predicting no change", "least_change_taken_as_resolved": "4%"}, "mean coordination number": {"bar": "missed, with an error in a change of 13% (15% among films), against a bar of 10% and 69% for predicting no change", "least_change_taken_as_resolved": "17%"}}, "failed": {"Tauc gap, between like materials": "an error in a change of 29%, against a bar of 9% and 24% for predicting no change"}}, "atoms_in_the_cell": {"As": 30, "S": 31, "Se": 39}, "density_g_per_cm3": 3.694, "youngs_modulus_gpa": 12.001, "mean_coordination": 2.3, "mean_bond_length_angstrom": 2.339, "formation_energy_ev_per_atom": -0.005, "bulk_modulus_gpa": 10.582, "shear_modulus_gpa": 4.577, "failures": [], "structure_from_the_learned_potential": {"cubic_cell_side_angstrom": 14.091, "positions_angstrom": {"As": [[12.753, 12.56, 13.447], [5.445, 0.467, 1.001], [13.329, 3.834, 4.496], [14.06, 9.497, 13.918], [8.915, 10.003, 11.523], [0.333, 8.066, 9.386], [6.976, 12.241, 9.996], [5.847, 7.47, 8.799], [4.577, 10.572, 4.351], [7.17, 2.501, 7.632], [10.592, 12.734, 10.36], [11.631, 7.789, 12.57], [7.53, 8.508, 4.399], [10.684, 2.675, 7.196], [2.211, 10.253, 6.857], [3.309, 2.67, 9.989], [2.124, 4.764, 12.474], [2.84, 2.027, 3.25], [8.849, 0.589, 4.525], [8.318, 5.337, 6.278], [5.592, 0.365, 5.854], [4.839, 13.451, 12.157], [12.252, 0.914, 1.516], [9.019, 13.632, 1.292], [5.126, 7.194, 2.282], [12.898, 6.433, 7.164], [1.989, 13.171, 4.96], [2.502, 8.038, 12.407], [11.17, 10.329, 1.583], [13.024, 9.265, 4.742]], "S": [[10.467, 8.459, 0.287], [13.429, 0.786, 3.426], [0.245, 3.605, 0.558], [3.825, 4.042, 2.799], [2.004, 1.191, 11.125], [4.699, 0.719, 3.158], [0.734, 6.597, 12.34], [0.355, 11.318, 12.589], [3.57, 9.962, 8.74], [11.041, 10.781, 11.448], [3.657, 7.964, 9.155], [7.889, 2.909, 10.884], [9.05, 1.263, 7.899], [13.432, 10.451, 1.774], [2.171, 5.159, 3.244], [7.658, 5.232, 1.125], [12.174, 1.836, 4.665], [5.837, 0.772, 8.143], [0.915, 7.352, 7.346], [6.884, 7.079, 0.798], [6.695, 2.295, 5.376], [6.394, 7.746, 11.027], [3.379, 12.166, 6.602], [6.182, 6.684, 4.198], [7.318, 13.149, 5.136], [13.668, 7.121, 4.296], [1.972, 4.446, 10.227], [8.221, 10.462, 9.411], [5.45, 5.238, 8.952], [12.859, 6.448, 9.486], [2.053, 11.945, 3.237]], "Se": [[0.077, 0.188, 0.276], [9.444, 5.636, 2.411], [3.638, 13.194, 0.119], [6.375, 9.876, 5.945], [11.805, 9.33, 6.914], [3.076, 8.861, 5.084], [5.331, 9.584, 2.228], [4.002, 6.231, 12.879], [9.288, 4.21, 4.276], [8.544, 13.189, 11.633], [5.02, 5.084, 6.773], [8.963, 7.61, 6.189], [11.335, 4.132, 11.524], [12.231, 13.986, 11.584], [11.112, 5.619, 13.389], [9.977, 4.866, 7.996], [13.153, 10.042, 8.67], [12.225, 3.305, 1.24], [6.467, 4.001, 12.223], [11.989, 1.917, 9.088], [8.392, 1.612, 2.317], [8.124, 6.445, 11.176], [6.8, 12.61, 1.293], [2.995, 13.387, 10.59], [14.036, 1.372, 8.062], [2.744, 2.166, 5.749], [0.995, 5.511, 1.368], [9.923, 7.934, 10.602], [9.714, 2.485, 12.02], [13.862, 12.505, 5.866], [4.506, 2.685, 12.161], [10.827, 9.224, 3.707], [10.0, 12.821, 3.324], [5.494, 11.19, 11.611], [11.811, 5.782, 4.258], [2.767, 4.428, 6.51], [14.036, 13.105, 8.106], [13.7, 4.145, 6.848], [2.19, 9.009, 0.545]]}}, "structure_relaxed_by_dft": {"cubic_cell_side_angstrom": 14.164, "positions_angstrom": {"As": [[12.843, 12.694, 13.515], [5.362, 0.477, 1.034], [13.388, 3.9, 4.554], [14.137, 9.629, 14.088], [9.008, 10.072, 11.528], [0.435, 8.059, 9.45], [7.068, 12.355, 10.053], [5.788, 7.53, 8.906], [4.683, 10.56, 4.213], [7.1, 2.536, 7.68], [10.708, 12.745, 10.386], [11.674, 7.797, 12.702], [7.642, 8.478, 4.357], [10.615, 2.692, 7.269], [2.338, 10.238, 6.745], [3.317, 2.827, 10.028], [2.069, 4.797, 12.539], [2.829, 2.049, 3.386], [8.81, 0.652, 4.533], [8.396, 5.405, 6.314], [5.559, 0.405, 5.854], [4.813, 13.556, 12.202], [12.308, 1.015, 1.543], [8.972, 13.772, 1.305], [5.193, 7.096, 2.363], [13.115, 6.521, 7.123], [1.932, 13.202, 4.791], [2.358, 8.087, 12.522], [11.214, 10.309, 1.646], [13.168, 9.307, 4.799]], "S": [[10.627, 8.34, 0.451], [13.488, 0.863, 3.466], [0.313, 3.667, 0.663], [3.872, 4.039, 2.971], [2.01, 1.271, 11.074], [4.579, 0.589, 3.205], [0.624, 6.595, 12.567], [0.41, 11.458, 12.761], [3.805, 10.182, 8.569], [11.175, 10.784, 11.454], [3.721, 8.319, 9.404], [7.883, 2.927, 10.924], [8.976, 1.29, 7.984], [13.465, 10.553, 1.859], [2.198, 5.149, 3.364], [7.605, 4.96, 1.25], [12.237, 1.905, 4.684], [5.755, 0.814, 8.158], [1.081, 7.375, 7.401], [6.876, 6.792, 0.793], [6.663, 2.35, 5.392], [6.464, 7.824, 11.113], [3.409, 12.195, 6.367], [6.318, 6.61, 4.252], [7.303, 13.265, 5.125], [13.762, 7.158, 4.374], [1.869, 4.527, 10.282], [8.306, 10.562, 9.429], [5.395, 5.299, 9.101], [12.942, 6.557, 9.459], [1.937, 12.002, 3.06]], "Se": [[0.034, 0.31, 0.256], [9.463, 5.438, 2.396], [3.605, 13.24, 0.076], [6.456, 9.922, 5.822], [11.998, 9.376, 7.049], [3.155, 8.848, 4.921], [5.54, 9.471, 2.169], [3.951, 6.312, 12.807], [9.51, 4.183, 4.391], [8.683, 13.183, 11.725], [5.023, 5.081, 6.918], [9.08, 7.658, 6.205], [11.322, 4.124, 11.521], [12.391, 14.009, 11.548], [11.163, 5.588, 13.419], [9.949, 4.885, 8.123], [13.47, 10.121, 8.68], [12.342, 3.407, 1.285], [6.505, 4.037, 12.295], [12.014, 1.868, 9.069], [8.257, 1.651, 2.336], [8.155, 6.481, 11.283], [6.761, 12.714, 1.283], [2.996, 13.53, 10.59], [14.049, 1.382, 7.964], [2.764, 2.126, 5.916], [1.112, 5.563, 1.443], [9.978, 7.951, 10.684], [9.726, 2.46, 12.021], [13.946, 12.516, 5.844], [4.514, 2.784, 12.222], [10.923, 9.344, 3.852], [9.982, 12.95, 3.313], [5.538, 11.313, 11.626], [11.828, 5.813, 4.298], [2.767, 4.384, 6.622], [0.02, 13.184, 8.069], [13.733, 4.162, 6.936], [2.189, 9.063, 0.62]]}}, "run_times": ["melt and quench on a learned NEP in LAMMPS, and an anneal on PET-MAD-S 1.6, 6 runs (100 atoms): 839 to 1,032 s each on 4 vCPUs (AMD EPYC, Intel Xeon).", "r²SCAN+rVV10 relaxation in VASP, 6 runs (100 atoms): 621 to 4,978 s each on 16 vCPUs (AMD EPYC).", "r²SCAN response to a field in VASP, 2 runs (100 atoms): 971 to 1,330 s each on 16 vCPUs (Intel Xeon).", "r²SCAN+rVV10 force constants in VASP, 2 runs (100 atoms): 490 to 844 s each on 16 vCPUs (AMD EPYC).", "r²SCAN+rVV10 elastic constants in VASP, 6 runs (100 atoms): 1,010 to 1,518 s each on 16 vCPUs (AMD EPYC, Intel Xeon).", "HSE06 levels in VASP, 4 runs (100 atoms): 166 to 1,661 s each on 16 vCPUs (AMD EPYC, Intel Xeon).", "r²SCAN optical spectrum in VASP, 4 runs (100 atoms): 627 to 1,288 s each on 16 vCPUs (AMD EPYC, Intel Xeon).", "r²SCAN response to a field in VASP, with no result, 2 runs: 72 to 88 s each on 16 vCPUs (Intel Xeon)."]}